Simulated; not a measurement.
{"formula": "CrSn2F11", "space_group": "Iba2", "property": "effective masses", "method": {"name": "r²SCAN+U without spin–orbit coupling or phonons, as the bare bands' conductivity masses, averaged over each edge's carriers at 300 K", "program": "The DFT code and BoltzTraP2 26.3.1"}, "notes": ["A carrier's mass is the harmonic mean over directions.", "The distance to the next band is the least at one k-point, among the states within 0.1 eV of the edge.", "A density-of-states mass is that of one band with both spins which would hold as many carriers.", "The moments are held in their order, which a real crystal may have lost at 300 K. Another order, even of nearly the same energy, can halve or double a heavy mass.", "These masses can depend strongly on the U, and with the same U two codes differed by a quarter in one of our tests. Real carriers in such a crystal may hop as small polarons, which are left out.", "The remaining notes are on the crystal's structure and ground state.", "In our tests on five chlorides and bromides, the gap in r²SCAN with a U was up to 1.5 eV too narrow. We have tested no fluoride, whose gap may be several eV too narrow.", "r²SCAN+U can choose the wrong magnetic order, or give one to a crystal that really has none."], "caution": "Some of these results are doubtful; see the notes after them.", "structure": {"cell": {"a": 7.699, "b": 8.966, "c": 9.552}, "sites": [["Cr", "4a", 0, 0, 0], ["Sn", "8c", 0.1265, 0.3143, 0.2291], ["F", "4b", 0, 0.5, 0.1473], ["F", "8c", 0.0936, 0.1174, 0.3483], ["F", "8c", 0.0971, 0.2028, 0.052], ["F", "8c", 0.1361, 0.2883, 0.7578], ["F", "8c", 0.161, 0.4191, 0.3985], ["F", "8c", 0.1822, 0.0633, 0.6221]], "relaxed_in": "r²SCAN+U (U = 1 eV on Cr)", "starting_structure": "a calculated one from the Alexandria database"}, "values": {"electron_mass_mₑ": 4.2, "electron_masses_by_direction_mₑ": {"along b": 2.2, "along c": 7.4, "along a": 7.6}, "electron_density_of_states_mass_mₑ": 3.0, "effective_density_of_conduction_states_at_300_K_per_cm3": 1.3e+20, "conduction_bottom_at": "Γ", "distance_to_the_next_conduction_band_of_its_spin_eV": 0.12, "distance_to_the_conduction_bottom_of_the_other_spin_eV": 0.96, "hole_mass_mₑ": 27, "hole_masses_by_direction_mₑ": {"along b": 21, "along c": 30, "along a": 33}, "hole_density_of_states_mass_mₑ": 11, "effective_density_of_valence_states_at_300_K_per_cm3": 8.7e+20, "valence_top_at": "Γ", "distance_to_the_next_valence_band_of_its_spin_eV": 0.0, "distance_to_the_valence_top_of_the_other_spin_eV": 1.21}, "ground_state": {"method": "r²SCAN+U", "program": "dft", "energy_above_hull_meV_per_atom": 89, "magnetic_order": "ferromagnetic", "kind_of_order_is_decided_in_this_method": false}, "notes_on_the_results": {"notes": ["The remaining notes are on the crystal's structure and ground state.", "The crystal's relaxation moved far from the starting structure.", "The crystal's relaxation began in space group Ibam with 28 atoms in the primitive cell, and didn't keep that symmetry.", "The magnetic order is undecided, since the lowest states are too close to rank with confidence.", "The gap depends on the order: in r²SCAN+U and on the same k-points, another state, with opposed spins and no net moment, has a gap that is 0.13 eV wider."], "on_the_method": {"known_error": "We have no test on magnets or on bands as narrow as its electrons' and holes', whose masses depend strongly on the functional and the U, and whose real carriers often hop as small polarons."}}, "run_times": {"this_property": ["r²SCAN+U single point with band energies, 5 runs (28 atoms, 128 k-points, spin-polarised): from 34 s (bands at 5 k-points) to 3.2 min (bands at 320 k-points) on 16 vCPUs (AMD EPYC), summing to 9.4 min.", "BoltzTraP2, band interpolation and Boltzmann transport (28 atoms, 7 bands, 218 irreducible k-points): 5 s on 4 vCPUs (AMD EPYC).", "Together these used 2.5 vCPU-hours."]}}